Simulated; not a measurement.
{"subject": "A step of wet etching: the Si–Si bond of Si(SiH₃)₃–SiH₃, attacked in water by H₂SO₅, as an oxidant, with 3 further water molecules", "context": "The cluster is a free molecule that stands for one site of silicon, with no lattice to hold it. The etchant is met in sulfuric acid with H₂O₂. Clusters and etchants are crossed systematically, so this needn't be a workable etch, and one step's rate isn't a film's etch rate.", "cluster_smiles": "[SiH3][Si:1]([SiH3])([SiH3])[SiH3:2]", "etchant_smiles": "[OH:3][O:4]S(O)(=O)=O", "numbered_atoms": "1 is the centre, 2 leaves it, and 3 or an atom like it attacks, and parts from 4. Protons on N, O, S and halogens are free to move, so the names are of the starting forms.", "total_charge": 0, "method": {"search": "A learned potential (OrbMol-v2), with a correction for the solvent that we fitted to DFT, searched at random for the complexes, intermediates and saddles, with protons passing directly or by way of the other molecules. It kept only paths on which the named etchant breaks the named bond, though a water may bind the centre too, and which leave the cluster's other bonds whole. So an attack by another of the molecules, on another bond or on a capping group may be faster. Most of that search ran on a quicker network that we taught to copy the potential, which then refined the lowest. A further search sought only a 1,2-shift, in which the oxidant's O binds one end of the bond, and the other end moves on to it as the oxidant splits. All structures are closed shells, so no path by way of radicals, or of the solid's own electrons and holes, was searched.", "structures_and_vibrations": "B3LYP-D4 in PySCF, in a C-PCM continuum of water with SMD's radii (but at least 2 Å for metals), then converged the lowest candidates, followed each saddle downhill to both its ends by relaxations in short steps, and gave the vibrations, by differences of its forces. Its basis is def2-SVP on H to F, and def2-TZVP on heavier atoms without the main groups' f functions, with diffuse functions on N, chalcogens and halogens. Every structure, vibration and energy here is from DFT or beyond. ", "energies": "Final energies are single points by PySCF, in the def2-TZVPD basis with density fitting, in SMD's continuum of water at 25 °C, with SMD18's radii for Br and I and at least 2 Å for each metal. Elements past Kr have def2's scalar-relativistic core potentials, and there is no other relativity, no spin–orbit coupling and no counterpoise correction. The second continuum is C-PCM, with 1.2 times the van der Waals radii (1.32 Å for H, and at least 2.4 Å for metals) and no surface tensions. The values in a vacuum are on the same structures. There most ions with two or more negative charges don't bind their last electrons, which only the basis holds in. CCSD(T) is a composite estimate of its basis limit in a vacuum, with ωB97M-V's solvation energy added: Hartree–Fock in quadruple zeta, MP2's correlation extrapolated from triple and quadruple zeta (both by PySCF), and Psi4's DLPNO-CCSD(T) less its local MP2 in triple zeta, with its normal cut-offs, but for a tight one on pairs and looser ones on triples. The bases are jun-cc-pV(n+d)Z for H, B to F and Al to Cl, cc-pwCVnZ for the d block, and aug-cc-pwCVnZ less its highest diffuse shell for the heavier p block, with core potentials from Cu on. The d block's outer cores and the heavier p block's d shells are correlated, and other cores are frozen. On 14 small reactions of ours, the local approximation was 0.014 eV (0.6% of their mean size) from canonical CCSD(T) on average, and at most 0.04 eV (3%), and bound every complex a little too weakly.", "charges_and_bond_orders": "Charges, Wiberg's bond orders (both in intrinsic atomic orbitals) and frontier levels are ωB97M-V's in SMD. Atoms are numbered by their lines in that point's own structure, and angles are in degrees.", "free_energies": "A free energy adds to each method's energy the zero-point and thermal terms of a rigid rotor and harmonic oscillator, with Grimme's free-rotor entropy for soft modes, at 1 mol/L. Each state is the lowest arrangement that was found for it, with no symmetry number or entropy of conformers, so values are for one bond. Changes of conformer and of hydrogen bonds, the moves of protons away from an intermediate's centre or within the reactants' and products' complexes, and a metal's uptake of water are all taken to be fast.", "barriers_and_rates": "The barrier is the largest rise in free energy along the path, from the separate reactants, their complex, or any intermediate that is reached before that rise's top. B3LYP-D4, with estimated thermal terms, judges which minima off the path are so reached. But where such a minimum seemed deep enough to raise the barrier, and its way in lay within about 30 kJ/mol of that top, ωB97M-V at 25 °C settles it for all methods. Every method's barrier is along the path that is lowest by ωB97M-V, which needn't be its own lowest. Rates are Eyring's, with no tunnelling or recrossing. The continuum is that of pure water at 25 °C at every temperature, which is a rough stand-in for a hot or concentrated bath, and its own entropy is counted in the energy. Bringing molecules together costs a gas's entropy here, so a barrier from the separate reactants probably grows too fast with temperature, by roughly 15 kJ/mol in 100 K, and these rates give no reliable activation energy."}, "known_errors": "These calculations missed their check against measurements, in every method. On 31 measured rates of molecules in water, ωB97M-V's barriers are 13 kJ/mol (17%) off on average, which is over a hundredfold in rate. It orders 49 of 53 clearly different pairs of molecules' rates rightly, but its differences are about as far off as the measured ones are large. Against 19 etch rates of Si, Ge and their compounds, each taken as one site's barrier, it's 27 kJ/mol (30%) off, and orders only 16 of 21 clear pairs rightly, so it doesn't predict selectivities. Its 22 activation energies are 30 kJ/mol (51%) too low on average. No molecule tested an oxidation, fluoride's attack on Si, or any bond of Si or Ge but Si–O, and nothing tested HfO₂, ZrO₂, a low-k film or any III–V compound but AlN. For Si–Si and Si–H bonds, ωB97M-V's barriers are 4 kJ/mol (5%) off on average against five etch rates of silicon, in baths with no oxidant. In our oxidations by peroxides, ωB97M-V is on average 14 kJ/mol (about 12% of the barrier) above CCSD(T) at 100 highest saddles whose O–O is over 1.7 Å, by up to 49, but on average level with it at 292 shorter ones. So a barrier with a long O–O is probably too high, and its choice between two mechanisms with unlike O–O lengths is unreliable. The products' complex is the lowest oxidised form that was found, which may lie further steps beyond the last saddle. In our own tests, three new searches in place of the one, with an earlier and less thorough way of following them up, moved 102 barriers by 4 kJ/mol (6%) on average, 13 of them by over 10, and by at most 26. Converging and vibrating the structures again in a triple-zeta basis on every atom moved 21 smaller cases' barriers by 1.2 kJ/mol (1.4%) on average, and by at most 4. The forces leave out the grid's response. Adding it, on a finer grid, moved 34 structures' free energies by 0.3 kJ/mol on average (0.4% of a typical barrier), and by at most 3.", "separate_reactants": {"about": "The zero of every level is the cluster alone at 1 mol/L, and the etchant together with its waters at 1 mol/L, each in the continuum. That leaves out the coming together of HSO₅⁻ and H₃O⁺ from a dilute bath, whose free energy is +20 kJ/mol by ωB97M-V at 1 mol/L, from three waters round each.", "cluster": {"centre": "Si2", "centre's_charge": -0.2, "centre's_neighbours": [{"atoms": "Si2–Si5", "group": "SiH₃, which leaves", "length_ang": 2.345, "bond_order": 0.99, "charge": 0.43}, {"atoms": "Si2–Si1", "group": "SiH₃", "length_ang": 2.344, "bond_order": 0.99, "charge": 0.43, "angle_from_the_leaving_atom": 109}, {"atoms": "Si2–Si3", "group": "SiH₃", "length_ang": 2.345, "bond_order": 0.99, "charge": 0.43, "angle_from_the_leaving_atom": 109}, {"atoms": "Si2–Si4", "group": "SiH₃", "length_ang": 2.344, "bond_order": 0.99, "charge": 0.43, "angle_from_the_leaving_atom": 109}], "highest_filled_eV": -9.749, "lowest_empty_eV": 0.969}, "etchant_with_its_waters": {"molecules": "HSO₅⁻ + H₃O⁺ + 2 H₂O", "highest_filled_eV": -10.793}}, "mechanism": "oxidation in one step", "lowest_path_found": [{"point": "the reactants' complex", "molecules": "HSO₅⁻ + Si₅H₁₂ + H₃O⁺ + 2 H₂O", "free_energy_at_25_C_kJ_per_mol": {"ωB97M-V": 32.8, "PBE0-D3(BJ)": 35.4, "r²SCAN-D4": 36.7, "LC-ωPBE-D3(BJ)": 33.0, "ωB97M-V in C-PCM": 37.4}, "energy_without_thermal_terms_by_ωB97M-V_kJ_per_mol": -24.0, "centre": "Si2", "centre's_charge": -0.2, "centre's_neighbours": [{"atoms": "Si2–Si5", "group": "SiH₃, which leaves", "length_ang": 2.344, "bond_order": 0.99, "charge": 0.42}, {"atoms": "Si2–Si1", "group": "SiH₃", "length_ang": 2.346, "bond_order": 0.99, "charge": 0.42, "angle_from_the_leaving_atom": 108}, {"atoms": "Si2–Si3", "group": "SiH₃", "length_ang": 2.347, "bond_order": 0.99, "charge": 0.43, "angle_from_the_leaving_atom": 110}, {"atoms": "Si2–Si4", "group": "SiH₃", "length_ang": 2.35, "bond_order": 0.98, "charge": 0.43, "angle_from_the_leaving_atom": 111}]}, {"point": "saddle 1", "what": "Between the two ends of its descents, Si2–O6 forms, Si5–O6 forms, Si2–Si5 breaks, O6–O7 breaks, H27 moves from O12 to O10 and H34 moves from O6 to O14.", "unstable_mode_per_cm": "518i", "that_mode_mostly_changes": ["O6–O7", "Si2–O6", "Si5–O6"], "free_energy_at_25_C_kJ_per_mol": {"ωB97M-V": 132.6, "PBE0-D3(BJ)": 119.2, "r²SCAN-D4": 92.7, "LC-ωPBE-D3(BJ)": 146.7, "ωB97M-V in C-PCM": 150.1}, "energy_without_thermal_terms_by_ωB97M-V_kJ_per_mol": 82.4, "centre": "Si2", "centre's_charge": -0.2, "centre's_neighbours": [{"atoms": "Si2–Si5", "group": "SiH₃(O), which leaves", "length_ang": 2.446, "bond_order": 0.75, "charge": 0.62}, {"atoms": "Si2–Si1", "group": "SiH₃", "length_ang": 2.342, "bond_order": 0.99, "charge": 0.41, "angle_from_the_leaving_atom": 107}, {"atoms": "Si2–Si3", "group": "SiH₃", "length_ang": 2.341, "bond_order": 0.98, "charge": 0.41, "angle_from_the_leaving_atom": 123}, {"atoms": "Si2–Si4", "group": "SiH₃", "length_ang": 2.348, "bond_order": 0.98, "charge": 0.42, "angle_from_the_leaving_atom": 101}, {"atoms": "Si2–O6", "group": "O(O)(Si)", "length_ang": 2.635, "bond_order": 0.14, "charge": -0.5, "hydrogen_bonds_accepted": 1, "angle_from_the_leaving_atom": 44}], "other_changing_bonds": [{"atoms": "Si5–O6", "length_ang": 1.892, "bond_order": 0.38}, {"atoms": "O6–O7", "length_ang": 1.626, "bond_order": 0.77}, {"atoms": "O6–H34", "length_ang": 1.382, "bond_order": 0.28}, {"atoms": "O10–H27", "length_ang": 1.427, "bond_order": 0.24}, {"atoms": "O12–H27", "length_ang": 1.061, "bond_order": 0.58}, {"atoms": "O14–H34", "length_ang": 1.092, "bond_order": 0.56}]}, {"point": "the products' complex", "molecules": "Si₅H₁₂O + HSO₄⁻ + H₃O⁺ + 2 H₂O", "free_energy_at_25_C_kJ_per_mol": {"ωB97M-V": -447.7, "PBE0-D3(BJ)": -425.2, "r²SCAN-D4": -427.6, "LC-ωPBE-D3(BJ)": -446.4, "ωB97M-V in C-PCM": -444.7}, "energy_without_thermal_terms_by_ωB97M-V_kJ_per_mol": -505.2, "centre": "Si2", "centre's_charge": 0.46, "centre's_neighbours": [{"atoms": "Si2–Si5", "group": "SiH₃(O), which leaves", "length_ang": 3.099, "bond_order": 0, "charge": 1.0}, {"atoms": "Si2–Si1", "group": "SiH₃", "length_ang": 2.355, "bond_order": 0.96, "charge": 0.37}, {"atoms": "Si2–Si3", "group": "SiH₃", "length_ang": 2.359, "bond_order": 0.96, "charge": 0.38}, {"atoms": "Si2–Si4", "group": "SiH₃", "length_ang": 2.35, "bond_order": 0.97, "charge": 0.4}, {"atoms": "Si2–O6", "group": "O(Si)", "length_ang": 1.694, "bond_order": 0.68, "charge": -0.98, "hydrogen_bonds_accepted": 1}]}], "barrier": {"at_25_C_kJ_per_mol": {"ωB97M-V": 132.6, "PBE0-D3(BJ)": 119.2, "r²SCAN-D4": 92.7, "LC-ωPBE-D3(BJ)": 146.7, "ωB97M-V in C-PCM": 150.1}, "range_over_the_methods_kJ_per_mol": 57.4, "that_range_as_percent_of_ωB97M-V's_barrier": 43, "by_ωB97M-V_it_runs": "from the separate reactants to saddle 1", "its_parts_by_ωB97M-V_kJ_per_mol": {"energy_in_a_vacuum": 189.4, "the_continuum": -106.9, "zero_point_energy": -4.1, "thermal_enthalpy": 0.4, "minus_T_times_entropy": 54.0}, "the_same_rise_by_the_structures'_B3LYP-D4_kJ_per_mol": 121.7}, "rates": [{"celsius": 25, "barrier_by_ωB97M-V_kJ_per_mol": 132.6, "log10_of_the_rate_per_second_with_1_mol_per_L_of_etchant_with_its_parts_together": {"ωB97M-V": -10.4, "PBE0-D3(BJ)": -8.1, "r²SCAN-D4": -3.5, "LC-ωPBE-D3(BJ)": -12.9, "ωB97M-V in C-PCM": -13.5}}, {"celsius": 80, "barrier_by_ωB97M-V_kJ_per_mol": 143.1, "log10_of_the_rate_per_second_with_1_mol_per_L_of_etchant_with_its_parts_together": {"ωB97M-V": -8.3, "PBE0-D3(BJ)": -6.3, "r²SCAN-D4": -2.4, "LC-ωPBE-D3(BJ)": -10.4, "ωB97M-V in C-PCM": -10.9}}, {"celsius": 130, "barrier_by_ωB97M-V_kJ_per_mol": 152.7, "log10_of_the_rate_per_second_with_1_mol_per_L_of_etchant_with_its_parts_together": {"ωB97M-V": -6.9, "PBE0-D3(BJ)": -5.1, "r²SCAN-D4": -1.7, "LC-ωPBE-D3(BJ)": -8.7, "ωB97M-V in C-PCM": -9.1}}], "rival_saddles": [{"between_the_same_states_as": "saddle 1", "point": "saddle 2", "what": "Between the two ends of its descents, Si2–O6 forms, Si5–O6 forms, Si2–Si5 breaks, O6–O7 breaks, H27 moves from O6 to O12 and H32 moves from O13 to O11.", "unstable_mode_per_cm": "556i", "that_mode_mostly_changes": ["O6–O7", "Si5–O6", "Si2–O6"], "free_energy_at_25_C_kJ_per_mol": {"ωB97M-V": 132.8, "PBE0-D3(BJ)": 111.6, "r²SCAN-D4": 79.6, "LC-ωPBE-D3(BJ)": 152.4, "ωB97M-V in C-PCM": 142.3}, "energy_without_thermal_terms_by_ωB97M-V_kJ_per_mol": 79.4, "centre": "Si2", "centre's_charge": -0.16, "centre's_neighbours": [{"atoms": "Si2–Si5", "group": "SiH₃(O), which leaves", "length_ang": 2.454, "bond_order": 0.74, "charge": 0.57}, {"atoms": "Si2–Si1", "group": "SiH₃", "length_ang": 2.353, "bond_order": 0.97, "charge": 0.43, "angle_from_the_leaving_atom": 97}, {"atoms": "Si2–Si3", "group": "SiH₃", "length_ang": 2.341, "bond_order": 0.98, "charge": 0.43, "angle_from_the_leaving_atom": 127}, {"atoms": "Si2–Si4", "group": "SiH₃", "length_ang": 2.346, "bond_order": 0.98, "charge": 0.42, "angle_from_the_leaving_atom": 104}, {"atoms": "Si2–O6", "group": "OH(O)(Si)", "length_ang": 2.627, "bond_order": 0.15, "charge": -0.41, "hydrogen_bonds_accepted": 0, "angle_from_the_leaving_atom": 48}], "other_changing_bonds": [{"atoms": "Si5–O6", "length_ang": 2.071, "bond_order": 0.28}, {"atoms": "O6–O7", "length_ang": 1.706, "bond_order": 0.69}, {"atoms": "O11–H32", "length_ang": 1.549, "bond_order": 0.17}, {"atoms": "O13–H32", "length_ang": 1.021, "bond_order": 0.65}]}], "net_reaction": {"about": "That bond's reaction with the neutral reagent, between separate molecules in the continuum with no explicit water, each at 1 mol/L but for water, which is pure. The path's own products may differ from these, as by taking up water. Against eight measured equilibria, ωB97M-V's net reactions are 28 kJ/mol (109%) too favourable for the four in which HF replaces a borate's OH, and 6 (47%) off on average for the rest.", "smiles": "O=S(=O)(O)OO + [SiH3][Si]([SiH3])([SiH3])[SiH3] >> O=S(=O)(O)O + [SiH3]O[Si]([SiH3])([SiH3])[SiH3]", "free_energy_at_25_C_kJ_per_mol": {"ωB97M-V": -487.1, "PBE0-D3(BJ)": -460.7, "r²SCAN-D4": -466.2, "LC-ωPBE-D3(BJ)": -479.5, "CCSD(T)": -491.6, "ωB97M-V in C-PCM": -488.2}, "energy_without_thermal_terms_by_ωB97M-V_kJ_per_mol": -489.8}, "starts_in_the_search": 14650, "doubts": ["Some of these results are doubtful; see the notes after them."], "series": ["Si–SiH₃, with H or SiH₃ on the centre, in which what changes is the number of SiH₃ groups on the centre", "Si–SiH₃, with OH or SiH₃ on the centre, in which what changes is the number of SiH₃ groups on the centre", "Si–SiH₃, with F or SiH₃ on the centre, in which what changes is the number of SiH₃ groups on the centre", "Si–SiH₃, with SiH₃ or OSiH₃ on the centre, in which what changes is the number of OSiH₃ groups on the centre", "Si(SiH₃)₃–SiH₃ with each etchant"], "structures_ang": {"the separate cluster": ["Si -1.645 -0.179 1.660", "Si 0.002 0.001 0.002", "Si -0.176 2.089 -1.051", "Si 2.125 -0.210 0.975", "Si -0.302 -1.699 -1.583", "H -1.563 -1.501 2.335", "H -2.999 -0.040 1.061", "H -1.471 0.885 2.684", "H 0.858 2.225 -2.111", "H 0.011 3.185 -0.065", "H -1.516 2.241 -1.677", "H 2.344 0.861 1.983", "H 2.256 -1.527 1.652", "H 3.184 -0.105 -0.063", "H -1.643 -1.584 -2.216", "H 0.732 -1.605 -2.648", "H -0.197 -3.035 -0.939"], "the reactants' complex": ["Si -0.992 4.049 1.955", "Si -0.598 1.796 1.435", "Si -0.633 1.601 -0.904", "Si 1.472 1.220 2.385", "Si -2.341 0.534 2.362", "O 0.417 -2.044 0.954", "O 1.051 -1.066 0.113", "S 2.496 -1.637 -0.473", "O 2.180 -2.915 -1.114", "O 2.789 -0.560 -1.402", "O 3.392 -1.766 0.651", "O -1.607 -2.504 -0.838", "O 0.928 -0.577 -3.659", "O 0.125 -2.815 -2.753", "H -2.293 4.503 1.393", "H 0.081 4.913 1.392", "H -1.023 4.254 3.428", "H -1.519 2.661 -1.461", "H 0.725 1.798 -1.471", "H -1.167 0.292 -1.351", "H 2.572 1.402 1.405", "H 1.731 2.135 3.532", "H 1.495 -0.168 2.905", "H -3.653 1.033 1.867", "H -2.334 0.641 3.846", "H -2.221 -0.900 1.994", "H -0.351 -2.304 0.380", "H 0.932 -2.991 -2.176", "H -2.231 -3.237 -0.704", "H -2.151 -1.700 -0.885", "H 1.388 -0.660 -4.510", "H 1.631 -0.402 -2.999", "H -0.635 -2.676 -2.092", "H 0.344 -1.909 -3.206"], "saddle 1": ["Si -1.736 3.223 -0.367", "Si -0.976 1.372 -1.586", "Si 1.361 1.431 -1.712", "Si -1.817 1.573 -3.768", "Si -2.223 -0.575 -0.787", "O -0.451 -0.779 -0.157", "O -0.115 -2.189 0.580", "S 1.178 -2.829 -0.104", "O 0.940 -2.964 -1.525", "O 2.297 -1.888 0.163", "O 1.310 -4.071 0.639", "O 3.092 -1.523 2.491", "O 0.841 -1.243 3.738", "O 0.041 0.473 1.918", "H -3.211 3.149 -0.180", "H -1.101 3.268 0.977", "H -1.426 4.502 -1.062", "H 1.829 2.660 -2.412", "H 1.968 1.426 -0.354", "H 1.876 0.258 -2.464", "H -1.684 0.288 -4.507", "H -3.255 1.950 -3.753", "H -1.074 2.616 -4.529", "H -2.783 -0.737 0.586", "H -2.157 -1.840 -1.568", "H -3.473 0.037 -1.435", "H 2.765 -1.704 1.498", "H 2.259 -1.449 3.071", "H 3.606 -2.293 2.795", "H 0.305 -0.191 2.632", "H 0.860 -0.900 4.648", "H 0.321 -2.065 3.770", "H 0.803 1.064 1.779", "H -0.170 -0.052 0.984"], "the products' complex": ["Si -2.267 2.636 2.353", "Si -0.835 1.714 0.725", "Si -1.995 0.018 -0.433", "Si -0.133 3.431 -0.718", "Si 0.752 0.105 2.845", "O 0.523 1.059 1.497", "O 2.660 1.172 -0.113", "S 2.449 -0.180 -0.943", "O 1.104 -0.091 -1.517", "O 3.520 -0.150 -1.918", "O 2.559 -1.271 0.030", "O 0.720 -3.209 0.412", "O -0.238 -3.858 -1.795", "O 0.046 -1.856 -3.274", "H -2.783 1.585 3.269", "H -1.580 3.676 3.165", "H -3.419 3.257 1.648", "H -1.488 -1.313 -0.019", "H -1.874 0.163 -1.905", "H -3.442 0.093 -0.087", "H -1.350 4.186 -1.120", "H 0.793 4.356 -0.012", "H 0.533 2.915 -1.938", "H 0.143 0.783 4.014", "H 2.210 -0.046 3.025", "H 0.101 -1.209 2.640", "H 1.944 1.232 0.576", "H 0.447 -1.173 -2.679", "H 1.368 -2.469 0.280", "H 0.023 -2.845 0.981", "H 0.171 -3.590 -0.851", "H 0.286 -4.595 -2.156", "H -0.134 -3.032 -2.443", "H -0.815 -1.493 -3.539"], "saddle 2": ["Si -2.162 3.464 -0.394", "Si -0.878 1.688 0.462", "Si 0.978 1.444 -0.943", "Si -0.176 2.158 2.651", "Si -2.722 0.098 0.774", "O -1.173 -0.825 -0.243", "O -1.267 -2.403 -0.887", "S -0.837 -2.351 -2.425", "O -1.112 -3.723 -2.828", "O -1.634 -1.342 -3.096", "O 0.601 -2.022 -2.446", "O 0.667 -1.689 1.483", "O 2.136 -2.626 -0.477", "O 4.302 -1.294 -0.750", "H -2.892 3.028 -1.612", "H -1.264 4.593 -0.755", "H -3.145 3.929 0.618", "H 0.540 1.171 -2.334", "H 1.744 2.721 -0.934", "H 1.875 0.359 -0.479", "H -1.346 2.281 3.559", "H 0.699 1.059 3.141", "H 0.596 3.428 2.682", "H -3.494 1.155 1.531", "H -3.563 -0.165 -0.415", "H -2.667 -1.008 1.758", "H -0.476 -1.094 0.439", "H 4.121 -0.347 -0.626", "H 0.295 -2.357 2.084", "H 1.093 -1.028 2.054", "H 1.639 -2.290 0.334", "H 1.541 -2.414 -1.279", "H 3.008 -2.085 -0.568", "H 4.972 -1.514 -0.082"]}, "notes_on_the_results": {"doubts": ["By PBE0-D3(BJ), r²SCAN-D4 and ωB97M-V in C-PCM, saddle 2 is lower than saddle 1, so their own lowest path would cross that one."]}, "run_times": ["search by a learned potential (OrbMol-v2) plus a model of solvation, 3 runs (34 atoms): 378 to 933 s each on 32 vCPUs (AMD EPYC, Intel Xeon).", "convergence of saddles, with the descents to their ends, by B3LYP-D4 in C-PCM water, in PySCF, 4 runs (34 atoms): 1,856 to 6,535 s each on 16 vCPUs (AMD EPYC, Intel Xeon).", "relaxation of the lowest candidates by B3LYP-D4 in C-PCM water, in PySCF, 2 runs (34 atoms): 986 to 1,878 s each on 16 vCPUs (AMD EPYC, Intel Xeon).", "vibrations by B3LYP-D4 in C-PCM water, in PySCF, 4 runs (34 atoms): 1,298 to 2,192 s each on 32 vCPUs (AMD EPYC, Intel Xeon).", "def2-TZVPD single points in PySCF, in four functionals in SMD water, and in ωB97M-V also in C-PCM and a vacuum, 5 runs (34 atoms): 1,060 to 2,078 s each on 8 vCPUs (AMD EPYC, Intel Xeon).", "search by a learned potential (OrbMol-v2) plus a model of solvation, 5 runs (17 to 18 atoms): 20 to 750 s each on 16 vCPUs (AMD EPYC, Intel Xeon).", "relaxation of the lowest candidates by B3LYP-D4 in C-PCM water, in PySCF, 4 runs (17 to 18 atoms): 21 to 1,300 s each on 8 vCPUs (AMD EPYC).", "vibrations by B3LYP-D4 in C-PCM water, in PySCF, 4 runs (17 to 18 atoms): 233 to 281 s each on 16 vCPUs (AMD EPYC).", "def2-TZVPD single points in PySCF, in four functionals in SMD water, and in ωB97M-V also in C-PCM and a vacuum, 6 runs (7 to 18 atoms): 83 to 347 s each on 4 vCPUs (AMD EPYC).", "search by a learned potential (OrbMol-v2) plus a model of solvation, 2 runs (7 to 8 atoms): 141 to 193 s each on 4 vCPUs (AMD EPYC).", "relaxation of the lowest candidates by B3LYP-D4 in C-PCM water, in PySCF, 2 runs (7 to 8 atoms): 51 to 68 s each on 4 vCPUs (AMD EPYC).", "vibrations by B3LYP-D4 in C-PCM water, in PySCF, 2 runs (7 to 8 atoms): 86 to 151 s each on 4 vCPUs (AMD EPYC)."]}